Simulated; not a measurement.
{"formula": "Zr(SO4)2", "space_group": "Pnma", "property": "dielectric response", "method": {"name": "r²SCAN perturbation theory, at 0 K", "program": "dft", "known_error": "In our tests against measurements, in r²SCAN, electronic permittivities under 5, in transition metals' compounds, were typically 10% off (4 crystals), and static ones under 20 were 4% off (85, mostly measured at room temperature)."}, "notes": ["The indices and the reflectance, at normal incidence, hold well below the gap and above the vibrations, and the polarisability is by Clausius and Mossotti's relation. A single permittivity is a mean over directions, and the single index and the reflectance follow from the mean electronic permittivity. The principal indices are listed lowest first, and the birefringence is their spread.", "Tensors have x along a and y in the plane of a and b, and a Born tensor is that of the atom at its site's listed position, with a row for each direction of the field. An element's sites are numbered in the structure's order.", "The listed frequencies are harmonic, at Γ and transverse, with each degenerate set given once. Stability away from Γ wasn't calculated.", "The remaining notes are on the crystal's structure and ground state.", "The gap in r²SCAN is typically 20 to 30% too narrow, by our tests."], "values": {"static_permittivity": 11.1, "electronic_permittivity": 3.28, "ionic_permittivity": 7.86, "refractive_index": 1.81, "principal_refractive_indices": [1.78, 1.819, 1.835], "birefringence": 0.055, "reflectance_below_the_gap": 0.083, "electronic_polarisability_Å3_per_formula_unit": 13.4, "static_permittivity_tensor": [[10.6, 0, 0], [0, 13.3, 0], [0, 0, 9.54]], "electronic_permittivity_tensor": [[3.31, 0, 0], [0, 3.37, 0], [0, 0, 3.17]], "born_charges_e": [{"site": "Zr", "mean": 6.12, "tensor": [[6.21, 0, -0.32], [0, 6.41, 0], [0.1, 0, 5.74]]}, {"site": "S1", "mean": 4.57, "tensor": [[4.43, 0, 0.97], [0, 4.63, 0], [-0.74, 0, 4.63]]}, {"site": "S2", "mean": 4.45, "tensor": [[4.43, 0, -0.84], [0, 5.08, 0], [0.15, 0, 3.82]]}, {"site": "O1", "mean": -1.87, "tensor": [[-1.95, 0, -1.58], [0, -1.08, 0], [-1.05, 0, -2.58]]}, {"site": "O2", "mean": -1.32, "tensor": [[-1.36, 0, 0.41], [0, -1.12, 0], [0.59, 0, -1.49]]}, {"site": "O3", "mean": -1.83, "tensor": [[-1.44, 0, 0.48], [0, -1.01, 0], [0.9, 0, -3.04]]}, {"site": "O4", "mean": -2.0, "tensor": [[-3.85, 0, 0.45], [0, -1.0, 0], [0.07, 0, -1.14]]}, {"site": "O5", "mean": -2.11, "tensor": [[-2.03, 1.3, 0.14], [1.69, -3.21, -0.26], [0.16, -0.19, -1.07]]}, {"site": "O6", "mean": -1.95, "tensor": [[-1.2, 0.71, -0.63], [0.44, -2.75, 1.36], [-0.23, 1.2, -1.9]]}], "infrared_active_frequencies_cm-1": [82, 83, 93, 130, 151, 183, 199, 204, 218, 219, 230, 233, 236, 251, 256, 265, 267, 310, 312, 328, 419, 420, 424, 434, 448, 453, 576, 577, 599, 601, 619, 629, 633, 635, 644, 648, 996, 1049, 1052, 1060, 1072, 1073, 1080, 1088, 1096, 1113, 1218, 1264, 1318, 1328], "permittivity_that_each_adds": [0.0, 0.07, 0.01, 0.0, 0.01, 0.2, 0.02, 1.02, 0.68, 0.08, 1.34, 0.46, 1.43, 0.6, 0.52, 0.01, 0.06, 0.0, 0.11, 0.0, 0.0, 0.0, 0.02, 0.01, 0.0, 0.01, 0.01, 0.04, 0.02, 0.0, 0.01, 0.0, 0.0, 0.03, 0.0, 0.0, 0.26, 0.01, 0.14, 0.0, 0.07, 0.11, 0.01, 0.03, 0.19, 0.14, 0.07, 0.02, 0.01, 0.02], "other_optical_frequencies_cm-1": [45, 48, 63, 85, 89, 97, 102, 111, 113, 123, 143, 149, 151, 164, 172, 177, 187, 190, 197, 199, 203, 211, 213, 225, 232, 239, 244, 248, 250, 254, 263, 265, 289, 289, 293, 323, 326, 422, 429, 439, 442, 448, 451, 452, 459, 474, 477, 580, 583, 605, 606, 614, 617, 617, 619, 630, 636, 636, 638, 642, 647, 993, 994, 994, 1028, 1033, 1049, 1058, 1069, 1075, 1083, 1096, 1098, 1106, 1108, 1125, 1178, 1309, 1357], "highest_polar_longitudinal_frequency_cm-1": 1359}, "structure": {"cell": {"a": 8.628, "b": 5.472, "c": 10.974}, "sites": [["Zr", "4c", 0.2448, 0.25, 0.1038], ["S", "4c", 0.1469, 0.25, 0.4075], ["S", "4c", 0.4989, 0.25, 0.6553], ["O", "4c", 0.0693, 0.25, 0.9675], ["O", "4c", 0.1081, 0.25, 0.747], ["O", "4c", 0.2613, 0.25, 0.3081], ["O", "4c", 0.4879, 0.25, 0.1428], ["O", "8d", 0.1052, 0.5334, 0.1622], ["O", "8d", 0.1672, 0.0297, 0.4825]], "relaxed_in": "r²SCAN", "starting_structure": "a calculated one from the Materials Project"}, "ground_state": {"method": "r²SCAN", "program": "dft", "energy_above_hull_meV_per_atom": 0, "magnetic_order": "none"}, "notes_on_the_results": {"notes": ["Of the 7.86 that the ions add to the mean permittivity, 1.43 comes from the vibration at 236 cm⁻¹ (kinetic energy 59% O and 35% Zr), 1.34 from that at 230 cm⁻¹ (52% O and 40% Zr) and 1.02 from that at 204 cm⁻¹ (67% O and 24% Zr). The lowest vibration that adds 0.1 or more is at 183 cm⁻¹ (96% O), and adds 0.20. The polar vibrations' mean frequency, weighted by what each adds and taken over inverse squares, is 246 cm⁻¹. That leaves out those under 151 cm⁻¹, which together add only 0.09.", "The lowest optical vibration's kinetic energy is 62% O, 25% Zr and 14% S, and the highest one's 57% O and 43% S.", "The structure's symmetry forbids piezoelectricity."]}, "run_times": {"this_property": ["r²SCAN DFPT Γ-point phonons, permittivity and Born charges with their ground state (44 atoms, 24 k-points, further k-points of its own for the field's response): 2.1 min on 16 vCPUs (AMD EPYC)."]}}